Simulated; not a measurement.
{"formula": "Ta2W3", "space_group": "P4/mmm", "property": "relaxed structure and formation energy", "method": {"name": "r²SCAN", "program": "dft", "known_error": "On alloys and other crystals with few anions or none in our tests, it missed measured formation enthalpies by 0.05 eV per atom and volumes by 1.5% on average. Its competing phases and elements may have used one too. Put on one zero, their energies agreed within 0.13 meV per atom in nine of ten, but about one magnetic run in fifty ended in another state."}, "notes": ["A learned potential took the relaxation's first steps, and DFT finished it. No distortion of lower symmetry was looked for, except any that an order of spins or orbitals brings, so the crystal may be unstable against one.", "The values with spin–orbit coupling rest on a further run, with no atom moved. All the others leave it out.", "The hull is built from a list of measured and predicted phases of these elements, in the same method. Most of those were relaxed by a learned potential and then loosely by DFT, which in a few left the potential's cell as it was.", "In our tests the cohesive energies of 22 transition metals missed by 0.4 eV per atom on average, and a compound carries its elements' errors in proportion.", "The states at the Fermi level are averaged over about 0.1 eV.", "A label such as Ta1 counts that element's sites, in the structure's order.", "The formation energy is relative to bcc Ta and bcc W."], "caution": "Some of these results are doubtful; see the notes after them.", "values": {"formation_energy_eV_per_atom": -0.101, "energy_above_hull_meV_per_atom": 16, "cohesive_energy_eV_per_atom": 8.06, "band_gap_eV": 0.0, "states_at_fermi_level_per_eV_per_atom": 0.52, "unenhanced_sommerfeld_coefficient_mJ_per_K2_per_mol_of_atoms": 1.23, "density_g_per_cm3": 18.29, "volume_Å3_per_atom": 16.59, "magnetic_order": "none", "formation_energy_with_spin_orbit_eV_per_atom": -0.099, "band_gap_with_spin_orbit_eV": 0.0, "states_at_fermi_level_with_spin_orbit_per_eV_per_atom": 0.54, "dimensions_of_bonding": 3, "is_polar": false, "nearest_neighbours_Å": {"W–W": 2.75, "Ta–W": 2.78}, "neighbours": {"Ta1": "9 W (4 at 2.78, 4 at 2.80 and 1 at 3.19 Å) and 5 Ta (4 at 3.21 and 1 at 3.23 Å)", "Ta2": "8 W at 2.79 Å and 6 Ta (4 at 3.21 and 2 at 3.23 Å)", "W1": "12 W (8 at 2.75 and 4 at 3.21 Å) and 2 Ta at 3.19 Å", "W2": "8 Ta at 2.79 Å and 6 W (4 at 3.21 and 2 at 3.24 Å)", "W3": "10 W (4 at 2.75 and 6 at 3.11 to 3.24 Å) and 4 Ta at 2.80 Å", "W4": "8 Ta (4 at 2.78 and 4 at 2.79 Å) and 6 W (4 at 3.21 and 2 at 3.24 Å)"}, "lowest_mixture_of_other_formulas": [{"formula": "Ta3W5", "space_group": "P4/mmm", "share_of_atoms": 0.64, "formation_energy_eV_per_atom": -0.118, "structure_is_by_analogy": true}, {"formula": "Ta4W5", "space_group": "P-3m1", "share_of_atoms": 0.36, "formation_energy_eV_per_atom": -0.113, "structure_is_by_analogy": true}], "energy_above_that_mixture_meV_per_atom": 14}, "measured": ["Measured on Ta0.40W0.60 (alloy, A2 (bcc), Im-3m): Sommerfeld coefficient 1.63 mJ/(K²·mol of atoms) (low-temperature calorimetry)."], "structure": {"cell": {"a": 3.213, "c": 16.07}, "sites": [["Ta", "2g", 0, 0, 0.1986], ["Ta", "2g", 0, 0, 0.3994], ["W", "1a", 0, 0, 0], ["W", "1d", 0.5, 0.5, 0.5], ["W", "2h", 0.5, 0.5, 0.0967], ["W", "2h", 0.5, 0.5, 0.2984]], "relaxed_in": "r²SCAN", "before_relaxation": {"source": "a calculated one from the Alexandria database", "space_group": "P4/mmm", "cell": {"a": 3.228, "c": 16.146}, "sites": [["Ta", "2g", 0, 0, 0.1986], ["Ta", "2g", 0, 0, 0.3993], ["W", "1a", 0, 0, 0], ["W", "1d", 0.5, 0.5, 0.5], ["W", "2h", 0.5, 0.5, 0.0968], ["W", "2h", 0.5, 0.5, 0.2984]]}}, "notes_on_the_results": {"notes": ["The crystal lies 16 meV per atom above another structure of this formula, one from our own calculations in space group I4/mmm. That structure has a formation energy of −0.117 eV per atom and 16.6 Å³ per atom, and is listed with 5 atoms in its primitive cell. On its own mesh of k-points, that structure's gap is zero in r²SCAN.", "The relaxed crystal is itself among the listed phases, one from Alexandria.", "No lower state came from starting with parallel or opposed spins."]}, "run_times": {"relaxation_and_ground_state": ["The learned potential PET-MAD, first guess at the structure, which DFT may not use (10 atoms): 13 s on 4 vCPUs (AMD EPYC).", "r²SCAN single point, 7 runs (10 atoms): from 8 s (256 k-points, light settings) to 17 s (256 k-points, spin-polarised, light settings) on 4 vCPUs (AMD EPYC), summing to 89 s.", "r²SCAN single point, 4 runs (20 atoms, 128 k-points, spin-polarised, light settings): 9 to 18 s each on 16 vCPUs (AMD EPYC), summing to 47 s.", "r²SCAN relaxation (10 atoms, 256 k-points, 5 steps): 9 s on 16 vCPUs (AMD EPYC).", "r²SCAN single point with band energies (10 atoms, 288 k-points, bands at 145 k-points): 11 s on 16 vCPUs (AMD EPYC).", "r²SCAN single point with density of states (10 atoms, 162 k-points, 1,296-point k-mesh for the density of states): 12 s on 4 vCPUs (AMD EPYC).", "r²SCAN+SOC single point with density of states (10 atoms, 162 k-points, 1,296-point k-mesh for the density of states): 24 s on 16 vCPUs (AMD EPYC).", "Together these used 32 vCPU-minutes."]}}